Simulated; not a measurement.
{"formula": "WSb2O6", "space_group": "P-1", "property": "Seebeck coefficient against doping and temperature", "of": {"carriers": "holes"}, "method": {"name": "Boltzmann equation at a constant relaxation time, on HSE06's bands with spin–orbit coupling, as our own script fitted them to its levels and r²SCAN's", "program": "The DFT code and BoltzTraP2 26.3.1", "known_error": "In our only tests with gaps over 1 eV in r²SCAN, on three oxides and TiCoSb, whose gaps reach 2.2 eV, it fell short of all 14 measured coefficients, typically by a third. Our checks add no k-points between the lines that a note describes, so a value can occasionally be off by several times what they show, above all where many bands cross near an edge, as in a supercell."}, "notes": ["Each mass is that of one parabolic band with as many holes and the same conductivity or Seebeck coefficient.", "The values without an axis are for grains of all orientations side by side. In so low a symmetry the axes are the conductivity's principal ones, which are found anew at each doping and temperature.", "While one sign of carrier conducts, the coefficient depends on how the relaxation time changes with energy, and not on its length. The second set of values has scattering in proportion to the density of states, which in doped crystals missed measurements by more, nearly always falling short, and sometimes had the wrong sign.", "The highest power factor is sought among the dopings of 10¹⁷ to 10²¹ per cm³ that give the coefficient the carriers' own sign, and leave the Fermi level within 0.5 eV of the gap.", "Doping only moves the Fermi level in the static crystal's bands, which is crude at 10²¹ per cm³. Phonon drag and polarons are left out, and whether the crystal can be so doped or so heated isn't calculated.", "The remaining notes are on the crystal's structure and ground state.", "The gap in r²SCAN is typically 20 to 30% too narrow, by our tests."], "values": {"net_doping_per_cm3": [1e+18, 1e+19, 1e+20, 1e+21], "seebeck_coefficient_microvolt_per_K": {"300 K": [602, 405, 213, 66], "600 K": [689, 491, 295, 117], "900 K": [735, 536, 339, 149]}, "seebeck_coefficient_with_scattering_by_density_of_states_microvolt_per_K": {"300 K": [554, 357, 168, 20], "600 K": [634, 435, 239, 60], "900 K": [681, 482, 285, 96]}, "seebeck_coefficient_by_axis_microvolt_per_K": {"best conducting": {"300 K": [601, 403, 212, 65], "600 K": [686, 488, 292, 114], "900 K": [730, 532, 335, 144]}, "second": {"300 K": [596, 399, 208, 65], "600 K": [688, 490, 295, 125], "900 K": [742, 544, 347, 162]}, "third": {"300 K": [634, 436, 243, 83], "600 K": [720, 521, 324, 136], "900 K": [761, 563, 365, 171]}}, "conductivity_over_relaxation_time_1e18_per_ohm_m_s": {"300 K": [0.023, 0.23, 2.2, 18], "600 K": [0.019, 0.18, 1.8, 15], "900 K": [0.014, 0.14, 1.4, 12]}, "conductivity_over_relaxation_time_by_axis_1e18_per_ohm_m_s": {"best conducting": {"300 K": [0.056, 0.55, 5.4, 42], "600 K": [0.045, 0.45, 4.4, 35], "900 K": [0.035, 0.34, 3.4, 28]}, "second": {"300 K": [0.0079, 0.079, 0.76, 5.6], "600 K": [0.0063, 0.063, 0.61, 5.0], "900 K": [0.005, 0.05, 0.49, 4.2]}, "third": {"300 K": [0.0042, 0.042, 0.44, 4.7], "600 K": [0.0044, 0.044, 0.44, 4.2], "900 K": [0.004, 0.04, 0.39, 3.6]}}, "fermi_level_below_the_valence_band_top_eV": {"300 K": [-0.12, -0.06, 0.01, 0.13], "600 K": [-0.3, -0.18, -0.05, 0.11], "900 K": [-0.5, -0.32, -0.14, 0.07]}, "conductivity_mass_in_electron_masses": {"300 K": [1.2, 1.3, 1.3, 1.6], "600 K": [1.5, 1.5, 1.6, 1.9], "900 K": [1.9, 1.9, 2.0, 2.4]}, "seebeck_mass_in_electron_masses": {"300 K": [2.3, 2.3, 2.3, 2.3], "600 K": [2.3, 2.3, 2.3, 2.2], "900 K": [2.2, 2.2, 2.1, 2.0]}, "highest_power_factor_over_relaxation_time_1e10_W_per_m_K2_s": {"300 K": 11, "600 K": 23, "900 K": 28}, "doping_at_that_power_factor_per_cm3": {"300 K": 2e+20, "600 K": 5e+20, "900 K": 6e+20}, "seebeck_coefficient_at_that_power_factor_microvolt_per_K": {"300 K": 150, "600 K": 169, "900 K": 185}, "gap_of_these_bands_eV": 2.45}, "structure": {"cell": {"a": 7.471, "b": 7.501, "c": 10.252, "alpha": 70.81, "beta": 71.17, "gamma": 83.31}, "sites": [["W", "2i", 0.2277, 0.2714, 0.0107], ["W", "2i", 0.2681, 0.7734, -0.0002], ["Sb", "2i", 0.0683, 0.1255, 0.671], ["Sb", "2i", 0.1279, 0.5683, 0.6682], ["Sb", "2i", 0.3787, 0.9235, 0.3335], ["Sb", "2i", 0.425, 0.374, 0.3319], ["O", "2i", 0.0246, 0.7439, 0.9432], ["O", "2i", 0.0895, 0.7337, 0.1866], ["O", "2i", 0.1241, 0.8023, 0.434], ["O", "2i", 0.1942, 0.3774, 0.5635], ["O", "2i", 0.2424, 0.0895, 0.1852], ["O", "2i", 0.2504, 0.4747, 0.0599], ["O", "2i", 0.2453, 0.0253, 0.9435], ["O", "2i", 0.2659, 0.4031, 0.813], ["O", "2i", 0.3079, 0.1173, 0.4354], ["O", "2i", 0.3833, 0.69, 0.5626], ["O", "2i", 0.4011, 0.7576, 0.8147], ["O", "2i", 0.4749, 0.7541, 0.0577]], "relaxed_in": "r²SCAN", "starting_structure": "a calculated one from the Materials Cloud three-dimensional crystals database, as copied in the data set Massive Atomic Diversity"}, "ground_state": {"method": "r²SCAN", "program": "dft", "energy_above_hull_meV_per_atom": 0, "magnetic_order": "none"}, "notes_on_the_results": {"notes": ["The bands are r²SCAN's, corrected by a fit to HSE06's own levels at 37 k-points. Near the edges the fit misses a point that is left out of it by about 3 meV, on average.", "The bands have a gap of 2.45 eV, against a gap of 1.80 eV in r²SCAN with spin–orbit coupling.", "Within 0.3 eV of their top, the valence bands have maxima at Γ (one valley), at Γ (one valley, 0.15 eV lower) and at Γ (one valley, 0.20 eV lower).", "The sums count the calculated bands' states within 1.2 eV of the band edges, with BoltzTraP2's limit on the Fermi function's argument (fd._FD_XMAX) set to 60. For the second set, our script finds the mean squared velocity at each energy in bins of 0.005 meV, on up to eight randomly shifted k-meshes.", "BoltzTraP2 interpolated the bands from 1,053 k-points that symmetry leaves distinct, and misses further points near the edges by about 1 meV. The crystal's lattice planes lie up to 9.2 Å apart, so each k-point near a band edge was put on a line of 12 across the zone, at right angles to those planes. As a check, the sums were repeated with lines of half as many, and with a Fourier series that is smoother from one line to the next, each time with other random shifts. That changes the given tables of Seebeck coefficients and conductivities by 2% or less, with a coefficient's size taken as at least 86 μV/K and at most 500."]}, "run_times": {"this_property": ["r²SCAN+SOC single point with band energies, 12 runs (36 atoms, 18 k-points): from 29 s (bands at 7 k-points) to 3.4 min (bands at 44 k-points) on 16 vCPUs, summing to 16 min.", "Gaussian-process model of a hybrid's correction to the bands, 3 runs: 2 to 3 s each on 4 vCPUs (AMD EPYC), summing to 8 s.", "HSE06+SOC single point with band energies, 5 runs (36 atoms, 12 k-points, bands at 6 k-points, light settings): 2.5 to 5.7 min each on 32 vCPUs, summing to 19 min.", "r²SCAN+SOC single point with band energies, 13 runs (36 atoms, 18 k-points): from 1.8 min to 6.6 min (both of those: bands at 50 k-points) on 16 vCPUs (Intel Xeon), summing to 40 min.", "BoltzTraP2, band interpolation and Boltzmann transport, 3 runs (36 atoms, 11 bands): from 17 s to 22 s (both of those: 1,053 irreducible k-points) on 4 vCPUs (AMD EPYC), summing to 58 s.", "BoltzTraP2, band interpolation and search for valleys (36 atoms, 11 bands, 415 irreducible k-points): 6 s on 4 vCPUs (AMD EPYC).", "Together these used 25 vCPU-hours."]}}